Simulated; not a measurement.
{"formula": "Sr2Rh12Si7", "space_group": "P-6", "property": "electric field gradients and quadrupole couplings", "method": {"name": "r²SCAN", "program": "dft", "known_error": "In our tests on 74 crystals, 83 quadrupole couplings of various elements lay typically 10% from the measured ones, and within 25% four times in five, though small ones can be far off."}, "notes": ["The gradients are for atoms at rest. Vzz is the tensor's principal value of largest size. A coupling is the size of eQVzz/h, for the isotope's tabulated quadrupole moment Q (Stone, IAEA, INDC(NDS)-0833, 2021). A site's number counts its element's sites in the structure's order."], "caution": "Some of these results are doubtful; see the notes after them.", "structure": {"cell": {"a": 9.698, "c": 3.885}, "sites": [["Sr", "1a", 0, 0, 0], ["Sr", "1d", "1/3", "2/3", 0.5], ["Rh", "3j", 0.1047, 0.3969, 0], ["Rh", "3j", 0.3935, 0.2105, 0], ["Rh", "3k", 0.0513, 0.7705, 0.5], ["Rh", "3k", 0.5442, 0.1096, 0.5], ["Si", "1e", "2/3", "1/3", 0], ["Si", "3j", 0.0632, 0.6236, 0], ["Si", "3k", 0.275, 0.0412, 0.5]], "relaxed_in": "r²SCAN", "starting_structure": "a calculated one from the Alexandria database"}, "values": {"sites": {"Sr1": {"Vzz_1e21_V_per_m2": 1.16, "asymmetry": 0.0, "Vzz_axis": "along c", "isotope": "87Sr", "quadrupole_coupling_size_MHz": 8.56, "highest_NQR_line_MHz": 1.43}, "Sr2": {"Vzz_1e21_V_per_m2": -2.47, "asymmetry": 0.0, "Vzz_axis": "along c", "isotope": "87Sr", "quadrupole_coupling_size_MHz": 18.2, "highest_NQR_line_MHz": 3.04}, "Rh1": {"Vzz_1e21_V_per_m2": -7.48, "asymmetry": 0.07}, "Rh2": {"Vzz_1e21_V_per_m2": 4.55, "asymmetry": 0.24}, "Rh3": {"Vzz_1e21_V_per_m2": -5.4, "asymmetry": 0.53}, "Rh4": {"Vzz_1e21_V_per_m2": 4.18, "asymmetry": 0.82}, "Si1": {"Vzz_1e21_V_per_m2": 2.85, "asymmetry": 0.0}, "Si2": {"Vzz_1e21_V_per_m2": 1.81, "asymmetry": 0.66}, "Si3": {"Vzz_1e21_V_per_m2": -1.36, "asymmetry": 0.99}}}, "ground_state": {"method": "r²SCAN", "program": "dft", "energy_above_hull_meV_per_atom": 0, "magnetic_order": "none"}, "notes_on_the_results": {"notes": ["At Rh1, Rh2, Rh3, Rh4, Si1, Si2 and Si3, a coarser mesh of k-points may change the gradient by up to a quarter, or by 0.04 × 10²¹ V/m² where it is small.", "Where the asymmetry is near 1, Vzz's sign and axis say little."]}, "run_times": {"this_property": ["r²SCAN single point with electric field gradients, 2 runs (21 atoms): 17 s (325 k-points) and 31 s (784 k-points) on 16 vCPUs (AMD EPYC)."]}}